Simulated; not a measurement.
{"formula": "Na2MnGe2Se6", "space_group": "I4/mcm", "property": "relaxed structure and ground state", "method": {"name": "optB88-vdW", "program": "VASP 6.6.1", "in_general": "The crystal is relaxed with density functional theory in VASP, a plane-wave PAW code, using optB88-vdW, a nonlocal van der Waals functional, with spin. DFT starts from a learned potential's guess (PET-MAD or PET-OMat) where that lies near the starting structure, and from the starting structure too where the guess goes far. A few collinear magnetic orders are tried wherever a moment survives, and the relaxation keeps the starting symmetry unless such an order lowers it. All this is at 0 K, for perfectly ordered crystals, without zero-point energy, spin–orbit coupling or a Hubbard U. VASP gives the energies, forces and stresses, and our own optimiser moves the atoms and the cell, with the stress corrected for the finite cutoff.", "caveats": ["This functional's exchange is a GGA's, which makes a magnetic insulator's gap far too narrow, or closes it. In our test rev-vdW-DF2 gave NiCl₂ 1.0 eV, where HSE06 gave 4.2."]}, "notes": ["This functional's exchange is a GGA's, which makes a magnetic insulator's gap far too narrow, or closes it. In our test rev-vdW-DF2 gave NiCl₂ 1.0 eV, where HSE06 gave 4.2."], "structure": {"cell": {"a": 7.796, "c": 19.067}, "sites": [["Na", "8f", 0, 0, 0.1133], ["Mn", "4b", 0, 0.5, 0.25], ["Ge", "8g", 0, 0.5, 0.0852], ["Se", "8h", 0.1667, 0.6667, 0], ["Se", "16l", 0.1724, 0.6724, 0.3393]], "relaxed_in": "optB88-vdW", "starting_structure": "a measured one from the Crystallography Open Database", "before_relaxation": {"space_group": "I4/mcm", "cell": {"a": 7.772, "c": 19.077}, "sites": [["Na", "8f", 0, 0, 0.113], ["Mn", "4b", 0, 0.5, 0.25], ["Ge", "8g", 0, 0.5, 0.0842], ["Se", "8h", 0.1624, 0.6624, 0], ["Se", "16l", 0.1705, 0.6705, 0.3423]]}}, "values": {"volume_Å3_per_atom": 26.34, "density_g_per_cm3": 4.13, "formation_energy_eV_per_atom": -0.58, "band_gap_eV": 0.93, "least_direct_gap_eV": 0.97, "magnetic_order": "antiferromagnetic", "net_spin_moment_μB_per_formula_unit": 0.0, "largest_atomic_spin_moment_μB": 4.11}, "measured": ["Measured at 153 K: a = 7.772 Å and c = 19.077 Å (Zhou et al., Journal of Materials Chemistry C, 2016; COD 7235124). The relaxed volume is 0.6% larger. In the measured cell, the relaxed fractional coordinates put every atom within 0.07 Å of its measured place."], "notes_on_the_results": {"notes": ["Relaxed Na₂MnGe₂Se₆: space group I4/mcm, 22 atoms in the primitive cell, 26.34 Å³ per atom, 4.13 g/cm³", "Neighbours: Na has 8 Se (4 at 3.02 and 4 at 3.62 Å). Mn has 4 Se at 2.55 Å [MnSe₄ tetrahedron, angles 96 to 116°]. Ge has 4 Se (2 at 2.38 and 2 at 2.45 Å) [GeSe₄ tetrahedron, angles 97 to 114°]. Se1 has 2 Ge at 2.45 Å (83° apart) and 4 Na at 3.62 Å. Se2 has 1 Ge at 2.38 Å, 1 Mn at 2.55 Å (Ge–Se–Mn 79°) and 2 Na at 3.02 Å. The shortest Mn–Ge distance is 3.14 Å, Ge–Ge 3.25 Å and Na–Ge 3.93 Å.", "DFT ends in this structure both from the starting structure and from a learned potential's guess.", "Formation energy: −0.580 eV per atom, from bcc Na (space group Im-3m), antiferromagnetic γ-Mn (space group I4/mmm, not its usual form), Ge (space group Fd-3m) and trigonal Se (space group P3_121).", "Magnetism: antiferromagnetic, with no net moment. Spins are opposed in all of the Mn–Mn pairs at 5.51 Å and in none at 7.80 Å. The spins form alternating (100) layers, 3.9 Å apart. The moments within atomic spheres, whose radii are about 0.4 of each atom's shortest bond and so grow with it, are Mn ±4.11 μB.", "This is the lowest state found from seven collinear starts. On the structure relaxed from parallel spins, rougher runs with fewer k-points give the states these energies in meV per Mn, by the share of Mn–Mn pairs that are opposed: this order (all at 5.51 Å and none at 9.53 Å), −16.4; half at 5.51 Å and half at 9.53 Å, −14.1; none at 5.51 Å and all at 9.53 Å, −12.8; half at 5.51 Å and all at 9.53 Å, −10.3; parallel, 0. With the full k-points, and relaxed only where that promised a gain, this state lies 18.9 meV per Mn below parallel spins. Relaxing this order promised next to no gain, so its structure is the one to which the parallel start relaxed. The list leaves out further states, from −9.6 up.", "Band gap (optB88-vdW): 0.93 eV, indirect. The least direct gap is 0.97 eV. That is in the zone of the magnetic cell, which is twice as large as the crystal's primitive cell and folds its bands."]}, "run_times": {"this_calculation": ["VASP, optB88-vdW single point, 14 runs (spin-polarised): from 62 s (22 atoms, 9 k-points, light settings) to 14 min (44 atoms, 16 k-points, light settings) on 32 vCPUs, summing to 70 min.", "The learned potential PET-OMat, finite-difference Hessian to precondition DFT's relaxation, 3 runs (22 atoms): 10 to 11 s each on 4 vCPUs (AMD EPYC), summing to 31 s.", "VASP, optB88-vdW relaxation, 3 runs (22 atoms, spin-polarised): from 4.1 min (9 k-points, 4 steps) to 7.5 min (9 k-points, 3 steps) on 32 vCPUs, summing to 17 min.", "VASP, optB88-vdW single point with band energies (44 atoms, 16 k-points, bands at 46 k-points, spin-polarised): 67 min on 32 vCPUs (AMD EPYC).", "Together these used 83 vCPU-hours."]}}